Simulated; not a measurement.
{"formula": "C12H16CoN2O6", "space_group": "C2/c", "property": "refractive index and optical absorption", "method": {"name": "r²SCAN+rVV10 by independent particles, moved to HSE06's gap, without excitons, local fields, phonons or spin–orbit coupling", "program": "dft", "known_error": "We have no test on magnets, and in our tests on 54 other crystals with direct gaps over 1.2 eV, it missed the refractive index measured below the gap by 3% on average."}, "notes": ["The onsets share the error of HSE06's gap. In our tests on 44 magnetic insulators of 3d metals, HSE06 missed the measured gap, mostly an edge of absorption, by 0.7 eV on average, and was usually too wide.", "The remaining notes are on the crystal's structure and ground state.", "Without a U, the gap in r²SCAN+rVV10 of a compound with moments on an open d shell can be several times too narrow.", "r²SCAN+rVV10 can choose the wrong magnetic order, or give one to a crystal that really has none."], "caution": "Some of these results are doubtful; see the notes after them.", "structure": {"cell": {"a": 15.964, "b": 6.175, "c": 14.231, "beta": 107.87}, "sites": [["N", "8f", 0.1158, 0.1726, 0.9418], ["H", "8f", 0.0192, 0.2432, 0.1541], ["H", "8f", 0.0803, 0.4248, 0.6242], ["H", "8f", 0.081, 0.4901, 0.9519], ["H", "8f", 0.1308, 0.0498, 0.682], ["H", "8f", 0.1393, 0.1524, 0.431], ["H", "8f", 0.1734, 0.404, 0.7892], ["H", "8f", 0.2078, 0.3522, 0.1667], ["H", "8f", 0.2509, 0.4394, 0.6404], ["Co", "4c", 0.25, 0.25, 0], ["C", "8f", 0.0004, 0.079, 0.3692], ["C", "8f", 0.0337, 0.2935, 0.6161], ["C", "8f", 0.0555, 0.3304, 0.9269], ["C", "8f", 0.0618, 0.0849, 0.6467], ["C", "8f", 0.0883, 0.0295, 0.4146], ["C", "8f", 0.2024, 0.4475, 0.3299], ["O", "8f", 0.1995, 0.2771, 0.2803], ["O", "8f", 0.2201, 0.4267, 0.111], ["O", "8f", 0.2359, 0.4609, 0.4217]], "relaxed_in": "r²SCAN+rVV10", "starting_structure": "a measured one from the Crystallography Open Database"}, "values": {"refractive_index_at_long_wavelengths": 1.65, "electronic_permittivity": 2.71, "refractive_index_at_589_nm": 1.67, "refractive_index_at_589_nm_by_polarisation": {"at 15° from c": 1.54, "along b": 1.73, "at 33° from a": 1.74}, "birefringence_at_long_wavelengths": 0.186, "birefringence_at_589_nm": 0.203, "abbe_number": 41, "onset_of_direct_absorption_at_1_per_μm_eV": 4.62, "onset_above_band_gap_eV": 0.53, "onset_of_direct_absorption_at_10_per_μm_eV": 4.68, "direct_absorption_at_589_nm_per_μm": 0, "efficiency_of_an_ideal_solar_cell_0.5_μm_thick_by_direct_absorption_percent": 0.0}, "ground_state": {"method": "r²SCAN+rVV10", "program": "dft", "energy_above_hull_meV_per_atom": 160, "magnetic_order": "antiferromagnetic", "kind_of_order_is_decided_in_this_method": false}, "notes_on_the_results": {"notes": ["Every transition is moved up by 2.33 eV, which makes the least direct gap 4.10 eV, as in HSE06. That is also its band gap, to within 0.02 eV.", "The transition across r²SCAN+rVV10's least direct gap, at Γ, is forbidden or nearly so: its Kane energy 2|p|²/m is under 0.01 eV. The first transition at that point whose mean Kane energy is 1 eV or more lies 2.98 eV higher.", "Direct absorption that is under 1 per μm, but can still matter in a thick piece, begins at the least direct gap of 4.10 eV.", "Some polarisation reaches 1 per μm at 4.61 eV, and at 4.94 eV all of them do, a spread of 0.33 eV. The first polarisation lies nearly perpendicular to the bc plane and the last at 3° from c, 84° apart.", "Up to 11 eV, the mean ε₂, smoothed by 0.1 eV, has peaks of 0.82 at 4.8 eV, 4.5 at 7.7 eV and 2.5 at 8.7 eV.", "The shift exceeds the gap that it corrects, so the strength of the absorption near the edge is uncertain. Where that absorption is strong, the index is uncertain too, even at long wavelengths. In a magnet one shift for all transitions is crude, and those within an ion's own shell, which colour many such crystals, are missing.", "The remaining notes are on the crystal's structure and ground state.", "Its volume ends 7% smaller than in the measured structure from which it began. The calculation leaves out thermal and zero-point expansion.", "The magnetic order is undecided, since the lowest states are too close to rank with confidence."]}, "run_times": {"this_property": ["HSE06 single point with band energies (74 atoms, 15 k-points, bands at 5 k-points, spin-polarised): 73 s on 32 vCPUs (AMD EPYC).", "r²SCAN+rVV10 single point with independent-particle optics (74 atoms, 72 k-points, 36-point k-mesh for the optics, 306 bands, k·p interpolation between the k-points, spin-polarised): 5.0 min on 16 vCPUs (Intel Xeon).", "r²SCAN+rVV10 single point with independent-particle optics (74 atoms, 72 k-points, 1 k-point for the optics, 104 empty bands, spin-polarised): 8.2 min on 16 vCPUs (Intel Xeon).", "Together these used 4.2 vCPU-hours."]}}